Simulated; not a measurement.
{"formula": "BaFe4O7", "space_group": "P6_3/m", "property": "magnetic ground state among collinear orders", "method": {"name": "r²SCAN+U (U = 2.5 eV on Fe)", "program": "dft", "known_error": "On oxides and halides with a U in our tests, it told rightly whether a magnet has a net moment or is an antiferromagnet in 158 of 184, missed measured ordered moments by 0.3 μB on average, and gave an order to 10 of 11 that really have none. Its competing phases and elements may have used one too. Put on one zero, their energies agreed within 0.13 meV per atom in nine of ten, but about one magnetic run in fifty ended in another state."}, "notes": ["The moments are spins alone, and a site's is that within a sphere whose radius is about 0.4 of its atom's shortest bond.", "A label such as Fe1 counts that element's sites, in the structure's order.", "In our tests on oxides, the gap in r²SCAN with a U missed measured ones by 0.5 eV on average, and was about as often too wide as too narrow."], "caution": "Some of these results are doubtful; see the notes after them.", "structure": {"cell": {"a": 5.163, "c": 13.835}, "sites": [["Ba", "2c", "1/3", "2/3", 0.25], ["Fe", "4e", 0, 0, 0.1156], ["Fe", "4f", "1/3", "2/3", 0.5083], ["O", "2a", 0, 0, 0.25], ["O", "12i", 0.0093, 0.3556, 0.0818]], "relaxed_in": "r²SCAN+U (U = 2.5 eV on Fe)", "starting_structure": "a measured one from the Crystallography Open Database"}, "values": {"magnetic_order": "antiferromagnetic", "kind_of_order_is_decided_in_this_method": true, "net_moment_μB_per_formula_unit": 0.0, "site_moments_μB": {"Fe1": [3.66, -3.66], "Fe2": [3.95, -3.95], "O2": [0.03, -0.03]}, "list_of_orders": [{"order": "the ground state's order (spins opposed in none of the Fe2–Fe2 pairs at 3.01 Å, none of the Fe1–Fe1 pairs at 3.18 Å, all of the Fe1–Fe2 pairs at 3.35 Å and all of the Fe1–Fe1 pairs at 3.76 Å)", "energy_meV_per_magnetic_atom": -267}, {"order": "spins opposed in none of the Fe2–Fe2 pairs at 3.01 Å, none of the Fe1–Fe1 pairs at 3.18 Å, all of the Fe1–Fe2 pairs at 3.35 Å and none of the Fe1–Fe1 pairs at 3.76 Å", "energy_meV_per_magnetic_atom": -220}, {"order": "spins opposed in half of the Fe2–Fe2 pairs at 3.01 Å, none of the Fe1–Fe1 pairs at 3.18 Å, 3/4 of the Fe1–Fe2 pairs at 3.35 Å and all of the Fe1–Fe1 pairs at 3.76 Å", "energy_meV_per_magnetic_atom": -215}, {"order": "parallel spins", "energy_meV_per_magnetic_atom": 0}]}, "ground_state": {"method": "r²SCAN+U", "program": "dft", "energy_above_hull_meV_per_atom": 0}, "notes_on_the_results": {"notes": ["By their coarse meshes of k-points, the list's energies can be several meV off.", "Spins are parallel out to 3.20 Å, and opposed in all of the Fe1–Fe2 pairs at 3.33 Å and in all at 3.44 Å. The spins form alternating (001) layers, 1.6 to 3.7 Å apart. The pairs that O bridges at over 140° are Fe–O–Fe at 3.72 Å (180°), all opposed.", "This is the lowest state found from 54 collinear starts. The list's distances and energies, per Fe, are from rougher runs with fewer k-points, on the structure relaxed from parallel spins. With the two compared states relaxed and with the full k-points, this state lies 281 meV per Fe below parallel spins. The list leaves out further states, from −198 up."]}}